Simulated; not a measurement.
{"formula": "Cu2MgSiSe3S", "space_group": "Cm", "property": "point defect", "of": {"defect": "Zn on Cu's site"}, "method": {"name": "r²SCAN supercell at one k-point, searched from several starting structures in PBEsol, corrected for its size, and set against HSE06's band edges", "program": "VASP 6.6.1, with our DFT code for the band edges and the permittivity, and pydefect 0.10.1 for the correction", "known_error": "Twenty donors' levels were 0.15 eV from measured ones on average, but the seven deeper than 0.1 eV were 0.4 off and the worst 1.4; formation energies were 0.5 eV off for Schottky and Frenkel pairs, nearly all in halides, and a like calculation of neutral oxygen vacancies was 0.8 eV off."}, "notes": ["Charges from +1 to −1 were calculated, in a supercell of 48 atoms whose images lie 10.3 Å apart. There, at one mean-value k-point, away from Γ, VASP relaxed twelve defect structures with PBEsol, and then, with r²SCAN, the best at each charge that the defect held. A relaxation stops, often at its first step in the second functional, once it is predicted to gain under 4 meV more in the first or 8 meV in the second, and that gain is counted. One that runs out of steps may have up to 50 meV left. The size correction (after Kumagai and Oba) uses a static permittivity of 8.8 to 9.1 by axis.", "Only the nearest neighbours are listed, so longer bonds may be left out.", "The remaining notes are on the crystal's structure and ground state.", "r²SCAN puts Cu's and Ag's filled d levels too high, so such a compound's gap is typically 0.6 to 1.1 eV too narrow, and can close."], "caution": "Some of these results are doubtful; see the notes after them.", "structure": {"cell": {"a": 7.922, "b": 7.937, "c": 6.629, "beta": 126.18}, "sites": [["Cu", "4b", 0, 0.2359, 0], ["Mg", "2a", 0.4812, 0, 0.4739], ["Si", "2a", 0.9988, 0, 0.4828], ["Se", "2a", 0.6395, 0, 0.2252], ["Se", "4b", 0.1235, 0.2298, 0.7423], ["S", "2a", 0.0955, 0, 0.2384]], "relaxed_in": "r²SCAN", "starting_structure": "a calculated one from the Open Quantum Materials Database"}, "values": {"host_band_gap_eV": 2.22, "stable_charges": [1, 0], "further_charges_may_be_stable": true, "transition_levels": [{"charges": "+1/0", "above_valence_band_eV": null, "below_conduction_band_eV": null}], "formation_energy_with_fermi_level_at_valence_band_top_eV": {"+1": -0.26, "0": null, "-1": 4.27}, "formation_energy_with_fermi_level_in_mid_gap_eV": 0.85, "growth_for_these_energies": {"favours_the_defect": "most", "chemical_potentials_from_elements_at_0_K_eV": {"Zn": -1.08, "Cu": 0.0}, "in_equilibrium_with": ["the phases into which the crystal would decompose, in its place", "elemental Cu", "solid Cu₃SiSe₄ from OQMD", "solid Cu₄Si from our own calculations", "solid ZnSe from the Materials Project"]}, "unpaired_electrons": {"+1": 0, "0": 1}}, "ground_state": {"method": "r²SCAN", "program": "our DFT code", "energy_above_hull_meV_per_atom": 20, "magnetic_order": "none"}, "notes_on_the_results": {"notes": ["Aligned by the mean electrostatic potential, HSE06's valence-band top lies 0.67 eV below r²SCAN's, and its conduction-band bottom 0.09 eV above r²SCAN's, whose gap is 1.46 eV with the supercell's settings. Unless it is said below, a deep level stays put while those edges move, so its depth changes by that edge's shift.", "It isn't known whether the defect can turn negative.", "At a charge of +1, it has 1 S at 2.37 Å and 3 Se at 2.46 Å, where Cu had 1 S at 2.27 Å and 3 Se at 2.42 Å. At a charge of 0 the defect has the localised electron. 26% of its orbital is on one Si, with 30% in all on three Se and 14% on one S nearby. The Si's bond to S, of 2.21 Å, lengthens by 0.21 Å, and its 3 bonds to Se, of 2.28 Å, lengthen by 0.09 Å.", "At a charge of −1 it or the atoms near it can rearrange, but the best such structure that was found misses being stable by 0.14 eV where it comes nearest: it has 3 Se at 2.32 to 2.48 Å and 1 S at 2.32 Å, where Cu had 1 S at 2.27 Å and 3 Se at 2.42 Å, and one Si atom has moved 0.7 Å off its site.", "These energies put the crystal 20 meV per atom above its competing phases of other formulas, which is within the functional's error, so it is taken as level with them, which narrows the chemical potentials' range or fixes them.", "These further numbers aren't settled. The distortion that traps the electron costs 0.53 eV, so that its light would peak at 1.65 eV.", "At a charge of 0 the electron is loosely trapped. In our tests such ones came out up to 1.1 eV deeper than in HSE06, so that charge's energy and levels aren't settled.", "These numbers aren't settled, and are only for information. With the Fermi level at the valence-band top, the formation energy came out at 1.92 eV at a charge of 0. A localised carrier's energy is from an orbital of the distorted cell without it, and moves with its band edge from r²SCAN to HSE06. Counted from the valence-band top, the runs put the level (+1/0) at 2.18 eV.", "With the Fermi level less than 0.26 eV above the valence-band top its energy is below zero, so it would form until it had pushed the Fermi level back."]}, "run_times": {"this_property": ["Our DFT code, r²SCAN single point (8 atoms, 60 k-points): 13 s on 4 vCPUs (AMD EPYC).", "Our DFT code, HSE06 single point with band energies (8 atoms, 100 k-points, bands at 3 k-points): 94 s on 16 vCPUs (AMD EPYC).", "Our DFT code, r²SCAN single point with band energies (8 atoms, 5×5×5 k-mesh, bands at 4 k-points): 16 s on 4 vCPUs (AMD EPYC).", "Our DFT code, r²SCAN DFPT Γ-point phonons, permittivity and Born charges with their ground state (8 atoms, 128 k-points, further k-points of its own for the field's response): 67 s on 16 vCPUs (AMD EPYC).", "pydefect, finite-size charge corrections, 15 runs: 2 to 3 s each on 4 vCPUs, summing to 31 s.", "Its runs, timed or not, include those on the perfect crystal, and any on an element, but not those behind its hull of competing phases."]}}